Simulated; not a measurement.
{"formula": "ScAl", "space_group": "Pbam", "property": "plasma frequency and Fermi velocity", "method": {"name": "r²SCAN", "program": "The DFT code and BoltzTraP2 26.3.1", "known_error": "In our tests on 28 metals, its plasma frequencies missed the measured ones by 13% in the median and were mostly too high, most of all in the magnets Fe and FeSn, at 1.7 and 2.6 times the measured."}, "notes": ["BoltzTraP2 interpolated the bands from 588 irreducible k-points. The sums over the Fermi surface are at 300 K, without spin–orbit coupling. The plasma frequency is Drude's, unscreened. All electrons are taken to have one mean free path λ, which isn't calculated. Correlations that make electrons heavier are left out."], "values": {"plasma_frequency_eV": 3.2, "rms_fermi_velocity_1e5_m_per_s": 3.76, "resistivity_times_mean_free_path_1e-16_ohm_m2": 19.6, "lowest_plasma_frequency_eV": 2.89, "highest_plasma_frequency_eV": 3.43, "resistivity_times_mean_free_path_along_best_axis_1e-16_ohm_m2": 16.4, "resistivity_times_mean_free_path_along_worst_axis_1e-16_ohm_m2": 21.9}, "structure": {"cell": {"a": 5.035, "b": 9.896, "c": 3.116}, "sites": [["Sc", "4g", 0.1826, 0.1378, 0], ["Al", "4h", 0.1755, 0.395, 0.5]], "relaxed_in": "r²SCAN", "starting_structure": "a calculated one from the Open Quantum Materials Database"}, "ground_state": {"method": "r²SCAN", "program": "dft", "energy_above_hull_meV_per_atom": 0, "magnetic_order": "none"}, "notes_on_the_results": {"notes": ["The plasma frequency is 3.43 eV along a, 3.26 along c and 2.89 along b, with a root mean square of 3.20. On their own k-mesh, these sums have 0.54 states per eV and atom at the Fermi level.", "The resistivity times λ is 16.4 × 10⁻¹⁶ Ω m² along a, 21.7 along b and 21.9 along c, with a harmonic mean of 19.6."]}, "run_times": {"this_property": ["r²SCAN single point with band energies (8 atoms, 288 k-points, bands at 96 k-points): 10 s on 4 vCPUs (AMD EPYC).", "r²SCAN single point with band energies, 4 runs (8 atoms, 288 k-points): from 6 s (bands at 240 k-points) to 12 s (bands at 588 k-points) on 16 vCPUs (AMD EPYC), summing to 33 s.", "BoltzTraP2, band interpolation and Boltzmann transport, 3 runs (8 atoms): from 3 s (6 bands, 96 irreducible k-points) to 5 s (8 bands, 588 irreducible k-points) on 4 vCPUs (AMD EPYC), summing to 12 s.", "Together these used 10 vCPU-minutes."]}}